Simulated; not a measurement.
{"formula": "Li6NiF8", "space_group": "Fm-3m", "property": "magnetic ground state among collinear orders", "method": {"name": "r²SCAN+U (U = 2.4 eV on Ni)", "program": "dft", "known_error": "On oxides and halides with a U in our tests, it told rightly whether a magnet has a net moment or is an antiferromagnet in 158 of 184, missed measured ordered moments by 0.3 μB on average, and gave an order to 10 of 11 that really have none. Its competing phases and elements may have used any of our builds. Put on one zero, their energies agreed within 0.13 meV per atom in nine of ten, but about one magnetic run in fifty ended in another state."}, "notes": ["The moments are spins alone, and a site's is that within a sphere whose radius is about 0.4 of its atom's shortest bond.", "A label such as F2 counts that element's sites, in the structure's order.", "In our tests on five chlorides and bromides, the gap in r²SCAN with a U was up to 1.5 eV too narrow. We have tested no fluoride, whose gap may be several eV too narrow."], "caution": "Some of these results are doubtful; see the notes after them.", "values": {"magnetic_order": "antiferromagnetic", "kind_of_order_is_decided_in_this_method": true, "net_moment_μB_per_formula_unit": 0.0, "site_moments_μB": {"Ni": [1.72, -1.72], "F2": [0.04, -0.04]}, "list_of_orders": [{"order": "the ground state's order (spins opposed in 2/3 of the Ni–Ni pairs at 5.75 Å)", "energy_meV_per_magnetic_atom": -0.7}, {"order": "spins opposed in half of the Ni–Ni pairs at 5.75 Å", "energy_meV_per_magnetic_atom": -0.5}, {"order": "parallel spins", "energy_meV_per_magnetic_atom": 0}, {"order": "no moments", "energy_meV_per_magnetic_atom": 2950}]}, "structure": {"cell": {"a": 8.132}, "sites": [["Li", "24d", 0, 0.25, 0.25], ["Ni", "4a", 0, 0, 0], ["F", "8c", 0.25, 0.25, 0.25], ["F", "24e", 0.2423, 0, 0]], "relaxed_in": "r²SCAN+U (U = 2.4 eV on Ni)", "starting_structure": "a calculated one from the Alexandria database"}, "ground_state": {"method": "r²SCAN+U", "program": "dft", "energy_above_hull_meV_per_atom": 30}, "notes_on_the_results": {"notes": ["By their coarse meshes of k-points, the list's energies can be several meV off.", "The lowest orders that were compared lie within 1 meV per magnetic atom of each other, so in this method the crystal would order only below about 10 K, if at all, unless other pairs of spins couple more strongly.", "Spins are opposed in 2/3 of the Ni–Ni pairs at 5.75 Å and in none at 8.13 Å. The spins form alternating (100) layers, 4.1 Å apart.", "This is the lowest state found from four collinear starts. The list's distances and energies, per Ni, are from rougher runs with fewer k-points, on the structure relaxed from parallel spins. With the full k-points, and relaxed only where that promised a gain, this state lies 0.7 meV per Ni below parallel spins. Relaxing this order promised next to no gain, so its structure is the one to which the parallel start relaxed. In the list, the state at +2950 is a metal."]}}